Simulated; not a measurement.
{"material": "amorphous In₅₄Sn₄₆ oxide", "family": "amorphous oxide semiconductors", "design": {"base": "Sn", "second": "In", "second_percent": 54, "third": null, "third_percent": 0, "fourth": null, "fourth_percent": 0}, "nominal_atomic_percent": {"In": 19.78, "O": 63.37, "Sn": 16.85}, "method": "One cell of this glass, which learned potentials quenched from the melt and DFT then relaxed. One cell's values scatter about the glass's. Springs kept the hot anions from pairing. So fast a quench leaves more disorder than a real glass has, and the composition may really crystallise or unmix. VASP then calculated the cells in r²SCAN+rVV10 at one k-point, without spin. A cell counts as relaxed if no force is over 0.15 eV/Å. A learned potential proposes how the ions follow a strain or a field, and directions in which it slides are pinned. That can leave one cell's modulus a fifth too high. The moduli are Voigt's averages, an upper bound. Neighbours are counted within 1.32 times the cation's usual distance to its three nearest anions, and their means are over the cations. The mean bond length averages each kind of bond's median. The formation energy is from the elements' crystals and molecules, whose runs had their own cutoff and k-meshes, with no correction. The electrons' responses are plain r²SCAN's. The spectrum is of independent electrons on a finer mesh, with the empty bands raised by HSE06's shift. Tauc's line is fitted where α is 30,000 to 200,000 per cm, and no gap is given where it ends well below the cells' lowest transitions. The index is at 633 nm, from ε∞ in a finite field, with that spectrum's dispersion.", "check_against_measurements": {"summary": "Against measurements on dense films and bulk glasses of oxides and oxynitrides, this method's mean error, and its root-mean-square error in a change, were: density 1% low and 5% (45 cases); Young's modulus 18% low and 21% (29 cases); index 1% high and 3% (34 cases); dielectric constant κ 3% low and 37% (76 cases); Tauc gap 13% low and 23% (31 cases, and 1 with no value). Over amorphous materials of all sorts, they were 1% high and 2% for 50 bond lengths, and 1% high and 13% for 53 coordination numbers. No formation energy or thermal conductivity was compared.", "properties": {"density": {"bar": "met", "least_change_taken_as_resolved": "12%"}, "Young's modulus": {"bar": "missed, with an error in a change of 21% (23% among films), against a bar of 11% and 64% for predicting no change", "least_change_taken_as_resolved": "26%"}, "refractive index": {"bar": "missed, with an error in a change of 4.1% among films, against a bar of 3.5% and 19% for predicting no change", "least_change_taken_as_resolved": "7%"}, "dielectric constant κ": {"bar": "missed, with an error in a change of 37% (45% among films), against a bar of 15% and 90% for predicting no change", "least_change_taken_as_resolved": "57%"}, "mean bond length": {"bar": "missed, with an error in a change of 2.7% among films, against a bar of 2% and 22% for predicting no change", "least_change_taken_as_resolved": "4%"}, "mean coordination number": {"bar": "missed, with an error in a change of 13% (15% among films), against a bar of 10% and 69% for predicting no change", "least_change_taken_as_resolved": "17%"}}}, "atoms_in_the_cell": {"In": 20, "O": 64, "Sn": 17}, "density_g_per_cm3": 6.798, "youngs_modulus_gpa": 118.522, "mean_coordination": 5.811, "mean_bond_length_angstrom": 2.121, "formation_energy_ev_per_atom": -1.761, "static_dielectric_constant": 17.028, "bulk_modulus_gpa": 114.674, "shear_modulus_gpa": 44.633, "hse06_gap_between_levels_at_gamma_ev": 2.052, "failures": [], "structure_from_the_learned_potential": {"cubic_cell_side_angstrom": 10.936, "positions_angstrom": {"In": [[4.499, 1.114, 8.328], [6.182, 3.393, 3.637], [5.028, 6.069, 1.089], [5.296, 9.687, 6.068], [8.573, 5.763, 4.269], [3.076, 4.818, 9.65], [2.564, 8.861, 2.895], [8.042, 8.074, 2.183], [8.272, 7.71, 7.476], [2.733, 1.134, 5.161], [10.891, 7.671, 5.203], [0.364, 2.468, 0.145], [9.492, 4.851, 7.644], [5.745, 2.243, 0.56], [1.832, 4.692, 4.595], [5.589, 0.088, 3.036], [9.922, 10.772, 7.743], [10.662, 9.539, 0.361], [1.173, 2.302, 7.845], [8.535, 1.222, 2.157]], "O": [[8.945, 6.01, 2.196], [9.095, 7.96, 4.036], [6.898, 0.462, 1.141], [5.732, 3.27, 5.702], [10.423, 1.637, 9.009], [9.277, 6.329, 6.136], [1.644, 3.297, 9.593], [6.112, 0.671, 7.111], [7.148, 5.707, 7.719], [0.867, 7.53, 3.171], [10.067, 2.38, 2.887], [10.669, 4.866, 4.075], [6.947, 5.421, 0.271], [3.661, 7.158, 2.343], [7.321, 3.259, 1.889], [4.823, 2.063, 2.406], [0.975, 0.279, 7.196], [7.046, 1.412, 4.02], [2.616, 0.357, 9.583], [5.244, 8.956, 10.86], [4.814, 4.269, 8.27], [8.242, 0.174, 9.216], [0.263, 9.229, 9.204], [10.681, 7.45, 0.409], [9.661, 10.647, 3.348], [8.664, 4.352, 9.589], [8.261, 3.645, 4.878], [6.895, 8.563, 8.925], [6.473, 5.918, 4.932], [2.023, 4.909, 2.519], [1.746, 9.545, 1.018], [6.296, 7.058, 2.453], [4.806, 7.104, 7.302], [2.89, 8.521, 9.629], [1.862, 6.072, 10.928], [10.007, 6.687, 8.593], [3.996, 8.206, 4.931], [9.073, 2.435, 0.311], [10.611, 0.53, 1.049], [4.807, 4.792, 2.879], [3.101, 1.97, 7.071], [8.835, 0.618, 6.006], [1.728, 8.655, 6.687], [0.696, 1.735, 4.813], [4.152, 3.874, 0.404], [6.531, 2.774, 9.685], [10.672, 4.486, 0.803], [7.066, 9.615, 3.432], [8.22, 2.938, 7.476], [4.181, 9.799, 7.836], [9.761, 9.075, 6.447], [4.508, 0.155, 4.828], [4.043, 10.2, 2.007], [1.793, 1.998, 1.684], [4.839, 6.237, 9.961], [1.328, 6.266, 5.727], [5.146, 0.515, 10.231], [3.83, 5.54, 5.438], [10.92, 3.621, 6.666], [2.982, 3.018, 4.212], [7.158, 8.893, 6.086], [8.488, 9.185, 0.508], [1.793, 10.536, 3.887], [2.163, 6.22, 8.291]], "Sn": [[8.523, 9.816, 4.842], [8.667, 4.46, 0.862], [0.778, 7.126, 9.557], [4.902, 6.701, 3.879], [5.515, 5.095, 6.544], [0.614, 6.1, 1.703], [7.24, 1.912, 6.041], [0.5, 0.788, 2.942], [3.234, 3.344, 2.213], [2.922, 7.089, 6.541], [6.959, 10.077, 10.427], [4.878, 8.078, 9.06], [3.467, 10.144, 0.119], [6.499, 4.81, 9.392], [2.037, 9.865, 8.244], [10.17, 3.069, 4.791], [8.491, 2.215, 9.332]]}}, "structure_relaxed_by_dft": {"cubic_cell_side_angstrom": 10.925, "positions_angstrom": {"In": [[4.53, 1.169, 8.326], [6.18, 3.39, 3.631], [5.017, 6.084, 1.073], [5.3, 9.674, 6.069], [8.566, 5.756, 4.279], [3.074, 4.801, 9.632], [2.562, 8.853, 2.901], [8.031, 8.06, 2.189], [8.272, 7.703, 7.482], [2.727, 1.12, 5.173], [10.883, 7.659, 5.209], [0.363, 2.471, 0.156], [9.504, 4.852, 7.645], [5.736, 2.241, 0.558], [1.816, 4.647, 4.616], [5.583, 0.088, 3.039], [9.926, 10.757, 7.741], [10.637, 9.533, 0.354], [1.178, 2.301, 7.84], [8.523, 1.209, 2.153]], "O": [[8.895, 6.002, 2.202], [9.097, 7.955, 4.038], [6.888, 0.458, 1.131], [5.732, 3.267, 5.698], [10.419, 1.622, 8.993], [9.266, 6.323, 6.144], [1.622, 3.308, 9.587], [6.116, 0.67, 7.096], [7.136, 5.706, 7.715], [0.87, 7.516, 3.179], [10.049, 2.378, 2.882], [10.641, 4.849, 4.08], [6.929, 5.416, 0.267], [3.633, 7.144, 2.325], [7.312, 3.256, 1.882], [4.823, 2.057, 2.409], [0.991, 0.289, 7.152], [7.047, 1.403, 4.016], [2.587, 0.373, 9.583], [5.212, 8.95, 10.842], [4.811, 4.239, 8.255], [8.222, 0.17, 9.209], [0.254, 9.253, 9.185], [10.683, 7.445, 0.409], [9.665, 10.634, 3.345], [8.657, 4.351, 9.585], [8.241, 3.633, 4.884], [6.881, 8.552, 8.919], [6.465, 5.91, 4.914], [2.014, 4.888, 2.541], [1.732, 9.529, 1.019], [6.255, 7.097, 2.441], [4.801, 7.101, 7.282], [2.855, 8.508, 9.607], [1.889, 6.069, 10.919], [10.023, 6.688, 8.597], [3.981, 8.192, 4.917], [9.065, 2.433, 0.313], [10.604, 0.534, 1.041], [4.809, 4.79, 2.861], [3.114, 1.98, 7.074], [8.85, 0.632, 5.997], [1.722, 8.641, 6.683], [0.706, 1.742, 4.799], [4.145, 3.855, 0.39], [6.523, 2.755, 9.661], [10.662, 4.491, 0.816], [7.069, 9.611, 3.433], [8.216, 2.944, 7.471], [4.18, 9.799, 7.837], [9.76, 9.067, 6.451], [4.491, 0.133, 4.824], [4.032, 10.198, 2.005], [1.799, 1.993, 1.685], [4.827, 6.231, 9.933], [1.32, 6.246, 5.721], [5.13, 0.52, 10.221], [3.827, 5.521, 5.426], [10.922, 3.617, 6.661], [3.0, 3.002, 4.218], [7.162, 8.883, 6.087], [8.47, 9.176, 0.509], [1.784, 10.517, 3.89], [2.18, 6.21, 8.273]], "Sn": [[8.527, 9.81, 4.841], [8.654, 4.463, 0.864], [0.814, 7.145, 9.547], [4.879, 6.683, 3.864], [5.514, 5.091, 6.532], [0.648, 6.099, 1.695], [7.243, 1.915, 6.034], [0.505, 0.784, 2.933], [3.238, 3.338, 2.216], [2.917, 7.077, 6.518], [6.944, 10.061, 10.416], [4.858, 8.068, 9.044], [3.443, 10.146, 0.121], [6.49, 4.793, 9.377], [2.041, 9.88, 8.221], [10.146, 3.047, 4.79], [8.493, 2.206, 9.323]]}}, "run_times": ["melt and quench on the learned potential PET-MAD-S 1.6, 6 runs (101 atoms): 7,774 to 11,897 s each on 4 vCPUs (Intel Xeon).", "r²SCAN+rVV10 relaxation in VASP, 6 runs (101 atoms): 590 to 2,194 s each on 16 vCPUs (Intel Xeon).", "r²SCAN response to a field in VASP, 4 runs (101 atoms): 1,513 to 2,432 s each on 16 vCPUs (AMD EPYC, Intel Xeon).", "r²SCAN+rVV10 force constants in VASP, 4 runs (101 atoms): 945 to 1,874 s each on 16 vCPUs (AMD EPYC, Intel Xeon).", "r²SCAN+rVV10 elastic constants in VASP, 6 runs (101 atoms): 1,116 to 2,085 s each on 16 vCPUs (AMD EPYC, Intel Xeon).", "HSE06 levels in VASP, 4 runs (101 atoms): 258 to 405 s each on 16 vCPUs (AMD EPYC, Intel Xeon).", "r²SCAN optical spectrum in VASP, 4 runs (101 atoms): 1,442 to 2,340 s each on 16 vCPUs (AMD EPYC, Intel Xeon)."]}